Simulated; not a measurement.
{"formula": "Cu2GaAlO4", "space_group": "P-3m1", "property": "surface energy and band edges", "of": {"face": "(1 1 -2 0)", "termination": "Cu2GaAlO4, with Cu2GaAlO4 at 1.45 Å beneath it as cut"}, "method": {"name": "r²SCAN on a slab, with HSE06 for the band edges that are marked so", "program": "dft", "known_error": "In our tests on ten faces, ionisation energies were on average 0.4 eV off in HSE06 and 0.8 in r²SCAN, and up to 1.1 and 1.7 too low (MgO), and seven faces' affinities 0.3 and 0.4 eV off on average, and up to 0.9 and 1.2; the surface energy is untested."}, "notes": ["The band edges are the crystal's own, and leave out the face's states in the gap.", "The cut breaks 14.0 Cu–Cu (2.90 Å), 7.0 Al–O (1.93 Å) and 7.0 Ga–O (1.97 Å) bonds per nm², for the two new faces together.", "The Cu–Cu pairs were taken for bonds by their distances alone. Here those atoms are at most weakly bonded to each other, so those pairs are better read as contacts.", "The slab is bare and stoichiometric. A learned potential (PET-OMat) chose its cut and starting positions, from which r²SCAN relaxed it, with its middle held. A reconstruction may have been missed.", "The remaining notes are on the crystal's structure and ground state.", "r²SCAN binds monovalent Cu in oxides too weakly against divalent Cu and the metal, by about 0.1 eV for each Cu atom in our test against measurement. So it makes Cu₂O unstable against CuO and Cu, though the real one is stable.", "r²SCAN puts Cu's and Ag's filled d levels too high, so such a compound's gap is typically 0.8 to 1.5 eV too narrow, and can close."], "values": {"surface_energy_J_per_m2": 1.3, "ionisation_energy_eV": 4.8, "electron_affinity_eV": 3.08, "ionisation_energy_hse06_eV": 5.47, "electron_affinity_hse06_eV": 2.58, "gap_at_face_eV": 1.46, "empty_surface_states_below_conduction_bottom_eV": 0.26, "tensile_surface_stress_averaged_over_directions_N_per_m": 1.0, "outer_atoms_move_out_from_slab_middle_A": {"Cu": -0.06, "Ga": -0.06, "Al": -0.34, "O": {"least": -0.06, "greatest": 0.15}}}, "structure": {"cell": {"a": 2.905, "c": 11.375}, "sites": [["Cu", "2d", "1/3", "2/3", 0.2534], ["Ga", "1a", 0, 0, 0], ["Al", "1b", 0, 0, 0.5], ["O", "2d", "1/3", "2/3", 0.0905], ["O", "2d", "1/3", "2/3", 0.4167]], "relaxed_in": "r²SCAN", "starting_structure": "a calculated one from the Open Quantum Materials Database", "slab": {"atoms": 88, "thickness_A": 16.0, "surface_cell": {"a": 5.03, "b": 11.38, "gamma": 90.0}}}, "ground_state": {"method": "r²SCAN", "program": "dft", "energy_above_hull_meV_per_atom": 10, "magnetic_order": "none"}, "run_times": {"this_property": ["The learned potential PET-OMat, first guess at the structure, which DFT may not use (8 atoms): 18 s on 4 vCPUs (AMD EPYC).", "The learned potential PET-OMat, screening and relaxations of candidate slabs, 3 runs (at most 128 atoms): from 46 s (1 face) to 4.7 min (14 faces) on 16 vCPUs, summing to 7.6 min.", "r²SCAN relaxation in a fixed cell, 6 runs (cell with vacuum): from 24 s (40 atoms, 12 k-points, 5 steps) to 1.7 min (128 atoms, 8 k-points, 5 steps) on 16 vCPUs (AMD EPYC), summing to 5.4 min.", "r²SCAN single point, 8 runs (cell with vacuum): from 18 s (40 atoms, 14 k-points) to 1.9 min (128 atoms, 15 k-points) on 16 vCPUs (AMD EPYC), summing to 6.7 min.", "r²SCAN single point, 4 runs: from 9 s (8 atoms, 140 k-points) to 37 s (40 atoms, 10 k-points, cell with vacuum) on 4 vCPUs (AMD EPYC), summing to 88 s.", "r²SCAN single point with band energies, 3 runs (cell with vacuum): from 41 s (56 atoms, 14 k-points, bands at 27 k-points) to 3.4 min (128 atoms, 15 k-points, bands at 22 k-points) on 16 vCPUs (AMD EPYC), summing to 5.7 min.", "r²SCAN single point with band energies, 2 runs (8 atoms, bands at 1 k-point): 6 s (98 k-points) and 7 s (128 k-points) on 4 vCPUs (AMD EPYC).", "HSE06 single point with band energies (8 atoms, 128 k-points, bands at 3 k-points): 14 s on 16 vCPUs (AMD EPYC).", "HSE06 single point, 2 runs (cell with vacuum): 6.5 min (40 atoms, 10 k-points) and 13 min (56 atoms, 6 k-points) on 16 vCPUs (AMD EPYC).", "HSE06 single point (80 atoms, 6 k-points, cell with vacuum): 30 min on 32 vCPUs (AMD EPYC).", "Together these used 28 vCPU-hours.", "These runs were for 3 cuts of its faces together."]}}